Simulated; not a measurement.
{"formula": "Sc6GaTe3S2", "space_group": "C2/m", "property": "optical response and colour of a metal", "method": {"name": "r²SCAN", "program": "dft", "known_error": "In our tests on 21 metals, its reflectance near 633 nm missed the measured one by 4 percentage points in the median, but by 19 to 28 in copper, TiN and AuAl₂, and in an earlier test by 38 in VN."}, "notes": ["The spectrum is that of independent particles, without local fields or spin–orbit coupling. The free electrons' damping isn't calculated, but taken as 0.1 eV. The transitions between bands are smeared by 0.1 eV, and their lifetimes, which would smooth peaks and dips, are left out.", "A reflectance is a flat surface's at normal incidence, and the colour is that of its mirror reflection in daylight. They and ε are means over polarisations. The film is free-standing and has that mean ε, and the sunlight is AM1.5G. The sphere is far smaller than the wavelength, and a value for a range is a mean over photon energy.", "The lowest plasmon is taken as the first energy at which ε₁ rises through zero with an ε₂ under 2, or under 5 if that zero is sharp. The strongest peak of energy loss can lie far higher. Over 8 eV ε₁ often grazes zero, so the plasmon can be many eV wide, and another zero could have counted. Its energy hasn't been tested against measurement."], "structure": {"cell": {"a": 6.794, "b": 11.751, "c": 7.005, "beta": 108.82}, "sites": [["Sc", "4i", 0.2642, 0, 0.7911], ["Sc", "8j", 0.2366, 0.1668, 0.2107], ["Ga", "2a", 0, 0, 0], ["Te", "2d", 0, 0.5, 0.5], ["Te", "4h", 0, 0.1661, 0.5], ["S", "4g", 0, 0.3333, 0]], "relaxed_in": "r²SCAN", "starting_structure": "a calculated one from the Alexandria database"}, "values": {"unscreened_plasma_energy_of_free_electrons_eV": 3.4, "least_unscreened_plasma_energy_over_polarisations_eV": 2.08, "polarisation_of_plasmon_and_onset": "in the direction in which the crystal conducts best", "lowest_plasmon_eV": 17.41, "interband_onset_eV": null, "reflectance_percent": {"450 nm": 31, "550 nm": 34, "633 nm": 42, "650 nm": 43}, "permittivity_at_633_nm": {"ε1": 0.73, "ε2": 11}, "interband_ε2": {"0.5 eV": 9.7, "0.75 eV": 5.9, "1 eV": 7.1, "1.25 eV": 13, "1.5 eV": 17, "2 eV": 10, "3 eV": 7.5, "5 eV": 7.2}, "colour_CIELAB": {"L*": 66, "a*": 4, "b*": 6, "C*": 7}, "sunlight_absorbed_by_an_opaque_piece_percent": 57, "daylight_through_a_10_nm_film_percent": 45, "width_of_hyperbolic_range_eV": 0.25, "absorption_of_a_small_sphere_in_water_um2_per_um3": {"400 to 700 nm": 19, "700 to 1350 nm": 8.1}, "mean_interband_ε2_from_800_to_2500_nm": 10}, "ground_state": {"method": "r²SCAN", "program": "dft", "energy_above_hull_meV_per_atom": 44, "magnetic_order": "none"}, "notes_on_the_results": {"notes": ["The free electrons' plasma energy is 3.40 eV (4.0 along b, 3.8 along a and 2.1 perpendicular to the ab plane). The plasmon is given for light polarised in the direction in which the crystal conducts best. That polarisation's ε₁ first rises through zero at 1.02 eV, but with an ε₂ of 8.1 that is too damped to count as a plasmon. The lowest zero that is sharp, or has little loss, is the plasmon at 17.41 eV.", "Up to 8 eV, the mean ε₂ of the transitions between bands has a local peak of 17 at 1.5 eV. For light polarised in the direction in which the crystal conducts best, the ε₂ of the transitions between bands is already over 1 at 0.3 eV, the lowest energy that is looked at, so no onset is given. A clear window, in which it stays under 1 just above the plasmon, is looked for only where the plasmon lies under 5 eV.", "At 633 nm, depending on the polarisation, the reflectance runs from 39 to 48%, a contrast of 10 points by the unrounded values.", "The absorption of a small sphere of it in water has no strong, clear peak between 0.5 and 5 eV, but rises to 46 μm² per μm³ by 5 eV. The sphere's plasmon needs ε₁ near −3.5 and a small ε₂.", "From 0.62 eV to 0.87 eV the crystal is hyperbolic: ε₁ is negative for one polarisation and positive for another, and in both larger in size than ε₂. The loss matters least at 0.72 eV, where ε is −20 + 10i along b and 11 + 6.0i perpendicular to the ab plane. Its lower end is set by the positive ε₁, and just beyond it ε is 5.7 + 5.9i perpendicular to the ab plane. Its upper end is set by the negative ε₁, and just beyond it ε is −7.4 + 7.5i along b."]}, "run_times": {"this_property": ["r²SCAN single point with independent-particle optics (12 atoms, 240 k-points, 176 bands, k·p interpolation between the k-points): 63 s on 16 vCPUs (AMD EPYC)."]}}